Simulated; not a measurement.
{"formula": "Na3YSb2Te6", "space_group": "C2/m", "property": "orbital make-up of the electronic states", "method": {"name": "r²SCAN+rVV10, with Löwdin's projections of the states", "program": "our DFT code", "known_error": "In our tests on 61 crystals, our DFT code and VASP agreed within 0.05 eV on a centre and 1 point on a share nine times in ten, but another choice of orbitals often changes a share by 10 to 60% of itself, and typically moves a centre by 0.1 eV, or by 0.3 for an early metal's d and 0.7 for a metal's p."}, "notes": ["Our DFT code projects the states on free atoms' orbitals, made orthogonal by Löwdin's method, and our own script averages over energy, so counts and shares are approximate.", "A shell's centre is the mean energy of the middle 80% of its filled states, over all its element's atoms, and its marks are the means around their 10% and 90% points. Its count includes its share of the bonds, so a formally empty shell has one too.", "Energies are from the valence-band top, and states are counted down to −17 eV. A shell may have gaps between its marks, so its centre is a mean and needn't be a level. Weight in a distant band can pull a mark far out, and the centre too.", "The shares of the highest filled and the lowest empty state are means over any states that are degenerate with them. Those within 0.3 eV can differ, since a flatter band nearby can outweigh that state.", "The rest of the states lies in shells that aren't named, such as most elements' outer s, or in no orbital, as between the atoms. Most metals' empty p shells aren't projected on, so their neighbours' counts and shares take in part of that weight.", "The d shell of Y is wide enough to take in part of the neighbours' states, so its weight in the filled states can be too high.", "These states are calculated without spin–orbit coupling, which would split Sb 5p and Te 5p.", "The remaining notes are on the crystal's structure and ground state.", "The gap in r²SCAN+rVV10 is typically 20 to 30% too narrow, by our tests.", "With spin–orbit coupling a gap in r²SCAN+rVV10 is usually too narrow, so it needn't be nearer the real one than the gap without."], "structure": {"cell": {"a": 7.626, "b": 13.21, "c": 7.851, "beta": 108.87}, "sites": [["Na", "2a", 0, 0, 0], ["Na", "4g", 0, 0.33, 0], ["Y", "2d", 0, 0.5, 0.5], ["Sb", "4h", 0, 0.1664, 0.5], ["Te", "4i", 0.2434, 0, 0.7352], ["Te", "8j", 0.2449, 0.3324, 0.7329]], "relaxed_in": "r²SCAN+rVV10", "starting_structure": "a calculated one from the Alexandria database"}, "values": {"filled_shells": {"Y 4d": {"electrons_per_atom": 1.8, "centre_eV": null, "lower_mark_eV": null, "upper_mark_eV": -0.8}, "Sb 5s": {"electrons_per_atom": 2.0, "centre_eV": -8.46, "lower_mark_eV": -11.9, "upper_mark_eV": -0.9}, "Sb 5p": {"electrons_per_atom": 2.6, "centre_eV": null, "lower_mark_eV": null, "upper_mark_eV": -2.2}, "Te 5s": {"electrons_per_atom": 1.8, "centre_eV": -10.63, "lower_mark_eV": -11.7, "upper_mark_eV": -8.1}, "Te 5p": {"electrons_per_atom": 4.7, "centre_eV": -2.03, "lower_mark_eV": -4.0, "upper_mark_eV": -0.8}}, "shares_within_0.3_eV_of_the_valence_band_top_percent": {"Te 5p": 79, "Sb 5s": 14, "Y 4d": 4, "Sb 5p": 1, "the rest": 2}, "shares_within_0.3_eV_of_the_conduction_band_bottom_percent": {"Sb 5p": 50, "Te 5p": 21, "Y 4d": 12, "Te 5s": 5, "the rest": 12}, "shares_of_the_highest_filled_state_percent": {"Te 5p": 82, "Sb 5s": 16, "the rest": 2}, "shares_of_the_lowest_empty_state_percent": {"Sb 5p": 53, "Te 5p": 16, "Y 4d": 9, "Te 5s": 8, "the rest": 14}}, "ground_state": {"method": "r²SCAN+rVV10", "program": "our DFT code", "energy_above_hull_meV_per_atom": 3, "magnetic_order": "none"}, "notes_on_the_results": {"notes": ["Part of Y 4d lies far down, among the s bands, which pull its lower mark down to −9.4 eV, and can pull its centre too, which comes out at −2.66 eV, so neither is given as a value.", "Part of Sb 5p lies far down, among the s bands, which pull its lower mark down to −9.1 eV, and can pull its centre too, which comes out at −3.85 eV, so neither is given as a value."]}, "run_times": {"this_property": ["Our DFT code, r²SCAN+rVV10 single point with density of states (12 atoms, 4×4×4 k-mesh, 648-point k-mesh for the density of states): 49 s on 16 vCPUs (Intel Xeon)."]}}